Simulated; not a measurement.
{"formula": "La3Ga5ZrO14", "space_group": "P321", "property": "infrared spectrum", "method": {"name": "r²SCAN, from the harmonic vibrations at Γ and the Born charges", "program": "dft", "known_error": "In our tests of r²SCAN on 200 measured infrared and Raman lines of 41 crystals, half of the frequencies were within 1.6% and nine in ten within 7%, soft ones worst, but no intensity was compared with a measurement."}, "notes": ["By symmetry, the optical modes are 10A1, seen in Raman spectra alone; 12A2, seen in infrared spectra alone; and 22E, seen in both Raman and infrared spectra.", "Only a few kinds of bond are examined in naming a mode's motion, so it may also stretch others.", "The lines are at their harmonic, transverse frequencies. Stability away from Γ wasn't calculated. Intensities are areas, averaged over directions and for a mole of the formula as it's written. A relative one has the largest as 100, and is null where symmetry forbids the line. Brackets give the direction of the field that is absorbed. Only the main shares of the kinetic energy are given.", "The remaining notes are on the crystal's structure and ground state.", "The gap in r²SCAN is typically 20 to 30% too narrow, by our tests."], "caution": "Some of these results are doubtful; see the notes after them.", "structure": {"cell": {"a": 8.301, "c": 5.168}, "sites": [["La", "3e", 0.4267, 0, 0], ["Ga", "2d", "1/3", "2/3", 0.469], ["Ga", "3f", 0.7529, 0, 0.5], ["Zr", "1a", 0, 0, 0], ["O", "2d", "1/3", "2/3", 0.818], ["O", "6g", 0.083, 0.2295, 0.7551], ["O", "6g", 0.1467, 0.6875, 0.3032]], "relaxed_in": "r²SCAN", "starting_structure": "a calculated one from the Materials Project"}, "values": {"infrared_active_lines": 34, "strongest_line_cm-1": 501, "its_intensity_km_per_mol": 2215, "total_intensity_km_per_mol": 17511, "highest_polar_longitudinal_frequency_cm-1": 747, "lines": [{"frequency_cm-1": 29, "symmetry": "A2 (∥ c)", "relative_intensity": 11, "raman_active": false, "kinetic_energy": "O 63%, La 26%"}, {"frequency_cm-1": 87, "symmetry": "E (⊥ c)", "relative_intensity": 6, "raman_active": true, "kinetic_energy": "La 79%"}, {"frequency_cm-1": 95, "symmetry": "E (⊥ c)", "relative_intensity": 2, "raman_active": true, "kinetic_energy": "La 43%, Ga 37%, O 15%"}, {"frequency_cm-1": 104, "symmetry": "E (⊥ c)", "relative_intensity": 16, "raman_active": true, "kinetic_energy": "La 41%, Ga 31%, O 24%"}, {"frequency_cm-1": 110, "symmetry": "A2 (∥ c)", "relative_intensity": 3, "raman_active": false, "kinetic_energy": "O 32%, Zr 32%, Ga 24%"}, {"frequency_cm-1": 118, "symmetry": "E (⊥ c)", "relative_intensity": 8, "raman_active": true, "kinetic_energy": "Ga 47%, La 32%, O 21%"}, {"frequency_cm-1": 121, "symmetry": "A1", "relative_intensity": null, "raman_active": true, "kinetic_energy": "La 86%"}, {"frequency_cm-1": 140, "symmetry": "A2 (∥ c)", "relative_intensity": 1, "raman_active": false, "kinetic_energy": "La 74%, Ga 21%"}, {"frequency_cm-1": 169, "symmetry": "E (⊥ c)", "relative_intensity": 26, "raman_active": true, "kinetic_energy": "O 62%, Ga 19%"}, {"frequency_cm-1": 170, "symmetry": "A1", "relative_intensity": null, "raman_active": true, "kinetic_energy": "Ga 69%, O 31%"}, {"frequency_cm-1": 171, "symmetry": "A2 (∥ c)", "relative_intensity": 18, "raman_active": false, "kinetic_energy": "O 58%, Ga 34%"}, {"frequency_cm-1": 172, "symmetry": "E (⊥ c)", "relative_intensity": 27, "raman_active": true, "kinetic_energy": "Ga 41%, O 40%, La 18%"}, {"frequency_cm-1": 199, "symmetry": "E (⊥ c)", "relative_intensity": 0, "raman_active": true, "kinetic_energy": "O 39%, La 23%, Ga 19%"}, {"frequency_cm-1": 200, "symmetry": "A2 (∥ c)", "relative_intensity": 2, "raman_active": false, "kinetic_energy": "Ga 55%, O 22%, La 21%"}, {"frequency_cm-1": 200, "symmetry": "A1", "relative_intensity": null, "raman_active": true, "kinetic_energy": "Ga 58%, O 31%"}, {"frequency_cm-1": 223, "symmetry": "E (⊥ c)", "relative_intensity": 3, "raman_active": true, "kinetic_energy": "O 52%, Ga 46%"}, {"frequency_cm-1": 235, "symmetry": "E (⊥ c)", "relative_intensity": 93, "raman_active": true, "kinetic_energy": "O 63%, Ga 35%"}, {"frequency_cm-1": 248, "symmetry": "A1", "relative_intensity": null, "raman_active": true, "kinetic_energy": "O 95%"}, {"frequency_cm-1": 266, "symmetry": "E (⊥ c)", "relative_intensity": 5, "raman_active": true, "kinetic_energy": "Ga 44%, O 33%, Zr 20%"}, {"frequency_cm-1": 270, "symmetry": "A2 (∥ c)", "relative_intensity": 0, "raman_active": false, "kinetic_energy": "Ga 39%, O 37%, La 15%"}, {"frequency_cm-1": 276, "symmetry": "E (⊥ c)", "relative_intensity": 7, "raman_active": true, "kinetic_energy": "O 58%, Ga 35%"}, {"frequency_cm-1": 308, "symmetry": "E (⊥ c)", "relative_intensity": 9, "raman_active": true, "kinetic_energy": "O 89%"}, {"frequency_cm-1": 312, "symmetry": "A2 (∥ c)", "relative_intensity": 31, "raman_active": false, "kinetic_energy": "Zr 35%, O 32%, Ga 23%"}, {"frequency_cm-1": 315, "symmetry": "E (⊥ c)", "relative_intensity": 19, "raman_active": true, "kinetic_energy": "O 79%, Ga 18%"}, {"frequency_cm-1": 343, "symmetry": "E (⊥ c)", "relative_intensity": 65, "raman_active": true, "kinetic_energy": "O 86%"}, {"frequency_cm-1": 346, "symmetry": "A1", "relative_intensity": null, "raman_active": true, "kinetic_energy": "O 76%, Ga 22%"}, {"frequency_cm-1": 411, "symmetry": "E (⊥ c)", "relative_intensity": 19, "raman_active": true, "kinetic_energy": "O 93%"}, {"frequency_cm-1": 444, "symmetry": "A2 (∥ c)", "relative_intensity": 31, "raman_active": false, "kinetic_energy": "O 90%"}, {"frequency_cm-1": 466, "symmetry": "E (⊥ c)", "relative_intensity": 26, "raman_active": true, "kinetic_energy": "O 81%, Ga 15%"}, {"frequency_cm-1": 491, "symmetry": "E (⊥ c)", "relative_intensity": 46, "raman_active": true, "kinetic_energy": "O 84%, Ga 15%", "motion": "stretches Ga–O"}, {"frequency_cm-1": 501, "symmetry": "A2 (∥ c)", "relative_intensity": 100, "raman_active": false, "kinetic_energy": "O 72%, Ga 27%", "motion": "stretches Ga–O"}, {"frequency_cm-1": 505, "symmetry": "A1", "relative_intensity": null, "raman_active": true, "kinetic_energy": "O 82%, Ga 18%", "motion": "stretches Ga–O"}, {"frequency_cm-1": 540, "symmetry": "E (⊥ c)", "relative_intensity": 22, "raman_active": true, "kinetic_energy": "O 87%"}, {"frequency_cm-1": 565, "symmetry": "A1", "relative_intensity": null, "raman_active": true, "kinetic_energy": "O 98%"}, {"frequency_cm-1": 581, "symmetry": "E (⊥ c)", "relative_intensity": 59, "raman_active": true, "kinetic_energy": "O 92%", "motion": "stretches Ga–O"}, {"frequency_cm-1": 587, "symmetry": "A2 (∥ c)", "relative_intensity": 54, "raman_active": false, "kinetic_energy": "O 86%", "motion": "stretches Ga–O"}, {"frequency_cm-1": 632, "symmetry": "E (⊥ c)", "relative_intensity": 42, "raman_active": true, "kinetic_energy": "O 90%", "motion": "stretches Ga–O"}, {"frequency_cm-1": 655, "symmetry": "A2 (∥ c)", "relative_intensity": 26, "raman_active": false, "kinetic_energy": "O 89%", "motion": "stretches Ga–O"}, {"frequency_cm-1": 660, "symmetry": "A1", "relative_intensity": null, "raman_active": true, "kinetic_energy": "O 91%", "motion": "stretches Ga–O"}, {"frequency_cm-1": 664, "symmetry": "E (⊥ c)", "relative_intensity": 7, "raman_active": true, "kinetic_energy": "O 90%", "motion": "stretches Ga–O"}, {"frequency_cm-1": 695, "symmetry": "A1", "relative_intensity": null, "raman_active": true, "kinetic_energy": "O 97%", "motion": "stretches Ga–O"}, {"frequency_cm-1": 714, "symmetry": "E (⊥ c)", "relative_intensity": 6, "raman_active": true, "kinetic_energy": "O 94%", "motion": "stretches Ga–O"}, {"frequency_cm-1": 735, "symmetry": "A2 (∥ c)", "relative_intensity": 1, "raman_active": false, "kinetic_energy": "O 93%", "motion": "stretches Ga–O"}, {"frequency_cm-1": 752, "symmetry": "A1", "relative_intensity": null, "raman_active": true, "kinetic_energy": "O 95%", "motion": "stretches Ga–O"}]}, "ground_state": {"method": "r²SCAN", "program": "dft", "energy_above_hull_meV_per_atom": 4, "magnetic_order": "none"}, "notes_on_the_results": {"notes": ["The second strongest line, at 235 cm⁻¹, is 93% as strong as the strongest, so a small error could make them change places.", "The Born charges, as means over directions and each element's atoms, are 4.14 for La, 2.91 for Ga, 4.87 for Zr and −2.27 for O. A line's dipole needn't follow from the mean Born charges, since their principal values run from −3.00 to −1.52 for O.", "The polar mode at 29 cm⁻¹ is so soft that a small error in the forces would move it far."]}, "run_times": {"this_property": ["r²SCAN DFPT Γ-point phonons, permittivity and Born charges with their ground state (23 atoms, 36 k-points, further k-points of its own for the field's response): 6.8 min on 4 vCPUs (Intel Xeon Platinum 8175M)."]}}